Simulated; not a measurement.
{"material": "amorphous Si₄₈C₃₈H₁₄ at 2.254 g/cm³", "family": "covalent amorphous films", "design": {"base": "Si", "second": "H", "second_percent": 14, "third": "C", "third_percent": 38, "fourth": null, "fourth_percent": 0, "packing": 92}, "nominal_atomic_percent": {"C": 38.0, "H": 14.0, "Si": 48.0}, "method": "One cell of this glass, which learned potentials quenched from the melt and DFT then relaxed. One cell's values scatter about the glass's. Springs hindered gas molecules from forming while it was hot, and where there is Si they also hinder any O from bonding to C or H. The density is an input. So fast a quench leaves far more dangling bonds than a real film has, and the composition may really crystallise or unmix. VASP then calculated the cells in r²SCAN+rVV10 at one k-point, without spin. A cell counts as relaxed if no force is over 0.15 eV/Å. A learned potential proposes how the ions follow a strain or a field, and directions in which it slides are pinned. That can leave one cell's modulus a fifth too high. The moduli are Voigt's averages, an upper bound. Neighbours are counted within 0.4 Å of the sum of their covalent radii but not across four-membered rings, and their means are over the atoms other than hydrogen. The mean bond length averages each kind of bond's median, and leaves out bonds to hydrogen. The formation energy is from the elements' crystals and molecules, whose runs had their own cutoff and k-meshes, with no correction. The electrons' responses are plain r²SCAN's. The spectrum is of independent electrons on a finer mesh, with the empty bands raised by HSE06's shift. The index is at 633 nm, from ε∞ in a finite field, with that spectrum's dispersion. A defect's absorption can pull a cell's index below √ε∞.", "check_against_measurements": {"summary": "Against measurements on deposited films, at their measured densities, this method's mean error, and its root-mean-square error in a change, were: Young's modulus 15% high and 31% (9 cases, and 4 with no value); index 31% high and 76% (10 cases, and 7 with no value); dielectric constant κ 4% low and 23% (13 cases, and 1 with no value). Over amorphous materials of all sorts, they were 1% high and 2% for 50 bond lengths, and 1% high and 13% for 53 coordination numbers. The index did no better than predicting no change. No formation energy or thermal conductivity was compared.", "properties": {"Young's modulus": {"bar": "missed, with an error in a change of 31%, against a bar of 22% and 143% for predicting no change", "least_change_taken_as_resolved": "37%"}, "dielectric constant κ": {"bar": "missed, with an error in a change of 23%, against a bar of 15% and 40% for predicting no change", "least_change_taken_as_resolved": "27%"}, "mean bond length": {"bar": "missed, with an error in a change of 2.7% among films, against a bar of 2% and 22% for predicting no change", "least_change_taken_as_resolved": "4%"}, "mean coordination number": {"bar": "missed, with an error in a change of 13% (15% among films), against a bar of 10% and 69% for predicting no change", "least_change_taken_as_resolved": "17%"}}, "failed": {"refractive index": "an error in a change of 76%, against a bar of 3.5% and 18% for predicting no change"}}, "atoms_in_the_cell": {"C": 43, "H": 16, "Si": 54}, "density_g_per_cm3": 2.254, "youngs_modulus_gpa": 153.235, "mean_coordination": 3.938, "mean_bond_length_angstrom": 1.961, "formation_energy_ev_per_atom": 0.2, "pressure_gpa": -8.54, "bulk_modulus_gpa": 68.573, "shear_modulus_gpa": 67.95, "hse06_gap_between_levels_at_gamma_ev": 0.21, "failures": ["It gave no response to a field. Its gap in r²SCAN is under 0.25 eV, which is too narrow for a finite field."], "structure_from_the_learned_potential": {"cubic_cell_side_angstrom": 11.472, "positions_angstrom": {"C": [[2.394, 9.934, 2.248], [8.024, 7.403, 5.476], [10.887, 8.304, 9.852], [9.016, 0.765, 4.957], [2.033, 6.041, 10.088], [9.407, 5.139, 2.464], [5.98, 5.734, 7.324], [5.225, 9.147, 1.466], [6.248, 10.142, 9.903], [2.362, 1.146, 6.901], [5.157, 7.302, 10.289], [5.717, 1.654, 11.129], [5.078, 0.211, 8.003], [3.631, 11.296, 11.066], [5.34, 2.935, 6.924], [3.305, 6.972, 7.305], [3.269, 9.791, 8.331], [8.998, 9.951, 7.792], [2.276, 8.637, 10.945], [7.631, 0.078, 2.1], [8.693, 6.812, 8.083], [4.936, 0.282, 2.455], [8.731, 8.168, 2.185], [3.209, 6.997, 1.639], [0.495, 8.975, 6.812], [6.495, 4.57, 9.835], [1.879, 7.722, 4.559], [7.076, 3.157, 1.533], [9.007, 10.145, 11.045], [6.349, 6.14, 1.565], [8.333, 6.802, 11.166], [4.002, 10.326, 5.235], [3.346, 3.921, 8.444], [0.381, 7.491, 1.891], [6.811, 4.677, 4.316], [1.119, 11.019, 4.371], [6.01, 8.691, 7.193], [6.939, 9.836, 4.239], [10.889, 10.34, 1.487], [0.589, 10.813, 9.453], [5.014, 7.361, 4.525], [6.07, 1.242, 4.981], [10.38, 8.954, 4.323]], "H": [[1.129, 5.349, 7.597], [0.58, 4.813, 0.886], [4.716, 4.128, 2.61], [1.176, 1.001, 1.982], [10.139, 0.989, 7.48], [9.628, 1.161, 0.593], [8.247, 2.581, 10.589], [1.457, 2.307, 4.467], [8.136, 0.596, 9.37], [8.268, 4.141, 7.773], [11.022, 2.635, 4.298], [7.764, 3.01, 6.037], [2.91, 3.605, 5.743], [10.365, 5.648, 9.748], [7.523, 1.282, 7.407], [11.338, 4.271, 10.222]], "Si": [[10.544, 8.717, 2.43], [5.979, 8.853, 11.212], [5.237, 4.229, 8.267], [2.093, 8.446, 7.766], [1.22, 4.498, 10.767], [1.196, 1.096, 8.553], [6.43, 3.108, 5.386], [5.512, 9.117, 5.31], [3.434, 2.827, 6.901], [9.604, 11.439, 6.523], [10.927, 9.477, 8.322], [6.41, 6.25, 5.378], [3.775, 1.726, 11.373], [5.24, 0.236, 10.036], [11.297, 5.68, 2.123], [9.599, 6.9, 9.754], [10.873, 9.955, 10.921], [2.427, 5.539, 8.301], [8.445, 8.612, 4.08], [8.297, 6.446, 1.591], [8.91, 3.263, 2.122], [3.375, 7.063, 11.071], [7.94, 8.351, 7.199], [9.449, 6.366, 6.173], [2.457, 10.243, 9.995], [2.487, 2.808, 9.752], [6.115, 1.255, 6.956], [11.26, 10.27, 5.429], [0.903, 11.083, 2.44], [5.257, 9.882, 8.349], [6.486, 6.112, 10.988], [3.385, 7.102, 5.446], [6.322, 1.33, 1.506], [2.459, 9.674, 4.176], [6.28, 10.314, 2.498], [7.546, 5.318, 8.3], [3.924, 10.573, 1.366], [1.176, 7.7, 9.786], [8.773, 4.624, 4.329], [9.218, 11.289, 1.088], [8.088, 10.597, 9.48], [5.104, 7.205, 8.04], [1.94, 8.418, 1.264], [4.43, 0.553, 4.264], [6.15, 4.512, 2.498], [3.534, 11.154, 7.079], [4.957, 7.401, 2.29], [11.461, 7.777, 5.426], [9.576, 2.31, 4.202], [8.167, 8.616, 0.361], [1.796, 6.639, 2.959], [6.918, 3.091, 10.999], [7.496, 0.212, 4.206], [2.082, 1.072, 4.993]]}}, "structure_relaxed_by_dft": {"cubic_cell_side_angstrom": 11.472, "positions_angstrom": {"C": [[2.385, 9.942, 2.256], [8.024, 7.409, 5.492], [10.877, 8.315, 9.873], [9.042, 0.738, 4.94], [2.032, 6.037, 10.069], [9.375, 5.123, 2.497], [5.987, 5.736, 7.324], [5.211, 9.149, 1.48], [6.237, 10.128, 9.91], [2.386, 1.164, 6.878], [5.134, 7.307, 10.298], [5.719, 1.647, 11.114], [5.084, 0.216, 8.02], [3.626, 11.314, 11.07], [5.365, 2.938, 6.934], [3.324, 6.998, 7.304], [3.273, 9.807, 8.335], [9.003, 9.955, 7.799], [2.272, 8.648, 10.962], [7.617, 0.094, 2.122], [8.687, 6.829, 8.112], [4.935, 0.279, 2.462], [8.723, 8.177, 2.203], [3.201, 6.988, 1.648], [0.512, 8.952, 6.806], [6.477, 4.577, 9.836], [1.876, 7.682, 4.544], [7.021, 3.164, 1.526], [8.976, 10.141, 11.067], [6.333, 6.15, 1.583], [8.323, 6.794, 11.188], [4.007, 10.326, 5.252], [3.345, 3.939, 8.4], [0.361, 7.517, 1.893], [6.822, 4.675, 4.332], [1.12, 11.018, 4.379], [6.017, 8.695, 7.197], [6.93, 9.835, 4.254], [10.872, 10.361, 1.495], [0.59, 10.793, 9.435], [5.016, 7.365, 4.524], [6.066, 1.237, 4.992], [10.37, 8.966, 4.335]], "H": [[1.106, 5.396, 7.581], [0.803, 4.623, 0.76], [4.673, 4.187, 2.679], [1.168, 1.017, 1.993], [10.147, 0.991, 7.506], [9.604, 1.164, 0.558], [8.263, 2.606, 10.599], [1.454, 2.308, 4.454], [8.137, 0.599, 9.358], [8.284, 4.131, 7.798], [11.032, 2.567, 4.113], [7.786, 2.965, 6.026], [2.975, 3.579, 5.672], [10.398, 5.663, 9.744], [7.544, 1.262, 7.396], [11.345, 4.244, 10.093]], "Si": [[10.527, 8.741, 2.446], [5.959, 8.847, 11.226], [5.239, 4.24, 8.269], [2.094, 8.457, 7.785], [1.202, 4.461, 10.713], [1.21, 1.117, 8.557], [6.446, 3.107, 5.392], [5.518, 9.13, 5.332], [3.464, 2.831, 6.874], [9.617, 11.441, 6.532], [10.933, 9.483, 8.326], [6.414, 6.25, 5.392], [3.777, 1.765, 11.427], [5.231, 0.224, 10.037], [11.281, 5.691, 2.116], [9.596, 6.9, 9.778], [10.845, 9.946, 10.938], [2.425, 5.557, 8.274], [8.44, 8.624, 4.094], [8.291, 6.441, 1.62], [8.872, 3.254, 2.073], [3.355, 7.053, 11.084], [7.941, 8.354, 7.212], [9.452, 6.334, 6.16], [2.453, 10.254, 10.007], [2.509, 2.806, 9.729], [6.126, 1.252, 6.966], [11.272, 10.262, 5.441], [0.89, 11.095, 2.451], [5.259, 9.885, 8.353], [6.473, 6.119, 11.007], [3.397, 7.165, 5.456], [6.299, 1.337, 1.509], [2.471, 9.687, 4.176], [6.272, 10.313, 2.517], [7.554, 5.324, 8.305], [3.913, 10.581, 1.374], [1.167, 7.702, 9.809], [8.801, 4.581, 4.338], [9.196, 11.304, 1.095], [8.081, 10.594, 9.48], [5.122, 7.212, 8.057], [1.932, 8.427, 1.281], [4.425, 0.554, 4.268], [6.125, 4.521, 2.521], [3.54, 11.172, 7.083], [4.956, 7.4, 2.303], [11.47, 7.753, 5.417], [9.57, 2.292, 4.165], [8.155, 8.605, 0.385], [1.766, 6.62, 2.93], [6.912, 3.089, 10.995], [7.5, 0.215, 4.209], [2.092, 1.079, 4.973]]}}, "run_times": ["melt and quenches on learned NEPs in LAMMPS, and an anneal on PET-MAD-S 1.6, 6 runs (113 to 115 atoms): 5,309 to 5,546 s each on 4 vCPUs (AMD EPYC).", "r²SCAN+rVV10 relaxation in VASP, 5 runs (113 to 115 atoms): 316 to 912 s each on 16 vCPUs (AMD EPYC, Intel Xeon).", "r²SCAN response to a field in VASP, 3 runs (113 to 114 atoms): 1,258 to 2,552 s each on 16 vCPUs (AMD EPYC).", "r²SCAN+rVV10 force constants in VASP, 3 runs (113 to 114 atoms): 535 to 826 s each on 16 vCPUs (AMD EPYC).", "r²SCAN+rVV10 elastic constants in VASP, 5 runs (113 to 115 atoms): 1,210 to 2,016 s each on 16 vCPUs (AMD EPYC).", "HSE06 levels in VASP, 4 runs (113 to 114 atoms): 100 to 182 s each on 16 vCPUs (AMD EPYC, Intel Xeon).", "r²SCAN optical spectrum in VASP, 4 runs (113 to 114 atoms): 375 to 822 s each on 16 vCPUs (AMD EPYC).", "r²SCAN response to a field in VASP, with no result: 134 s on 16 vCPUs (AMD EPYC)."]}